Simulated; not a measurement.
{"material": "amorphous SiO₂/largely crystalline HfO₂ with an oxide layer of 50% Al and 50% La", "family": "dipole layers between amorphous silica and largely crystalline hafnia", "design": {"dopant": "Al", "codopant": "La", "share": 50}, "added_cations_1e14_per_cm2": {"Al": 3.63, "La": 3.63}, "method": "Learned potentials made this structure. NEP89 quenched the two films, and PET-MAD relaxed them, and then, with every mass set to 25 u, melted the middle of the stack at 5000 K, held it at 3200 K for 4.5 ps, cooled it to 1400 K in 9 ps and then to 100 K, and relaxed it. r²SCAN at 500 eV (PAW, Γ point, dipole correction) then relaxed it for up to 12 steps, towards 0.12 eV/Å. Atoms tagged 0 stayed where the potentials put them, and those tagged 2 moved as one body. The undoped stacks' and crystalline oxides' values were calculated beforehand in the DFT code, with the same PAW files. A threshold shift is the vacuum step of a blank, which is the same stack with a layer of HfO₂, less this stack's.", "check_against_measurements": "This method missed its check: for six elements, differences between mean shifts were 0.32 V off, where 0.25 was allowed and predicting no change gives 0.44. That supports a large change's direction, and not its size. The other quantities are unchecked. Measured with Al alone, in other stacks: +40 mV for each 10¹⁴/cm² (Suarez-Segovia et al., IEEE Electron Device Letters), and +0.12 V for 0.56 nm of its oxide (Zheng et al., IEEE Transactions on Electron Devices, 2022).", "limits": "There is no silicon channel, gate metal or fixed charge, and the layer was put at the interface by hand. The potentials have no explicit long-range electrostatics. PET-MAD's energies favour large dipoles more than r²SCAN's do, so it probably exaggerates differences between layers. The slab's free faces can set its gap. The melt's height is fixed by an assumed volume for each oxide, which the added thickness mostly repeats.", "note": "This is one small glass. Its step scatters from glass to glass by 0.6 to 1.2 V, depending on the layer, so only the mean of many is a prediction. A state's shares are as the DFT code divides it among the atoms, and another division would give other shares.", "zero_of_the_shifts": "The blank only adds HfO₂ to HfO₂, which should shift nothing, yet its vacuum step lies 0.26 ± 0.05 V from that of the stack with no layer, for an unknown cause. So the zero of these shifts is unsure by about that much, and those from the blank were mostly more negative than the measured ones.", "threshold_shift_of_all_cells_V": {"mean": -0.405, "standard_error": 0.08, "cells": 128, "mean_from_the_stack_with_no_layer": -0.14}, "r2SCAN": {"vacuum_step_hafnia_less_silica_eV": -0.726, "slab_gap_eV": 4.269, "highest_filled_state_shares": {"Si": 0.02, "O": 0.96, "Hf": 0.0, "Al": 0.0, "La": 0.01}, "lowest_empty_state_shares": {"Si": 0.0, "O": 0.43, "Hf": 0.57, "Al": 0.0, "La": 0.0}, "threshold_shift_V": -1.579, "largest_force_left_eV_per_angstrom": 0.104, "dopants": {"Al": {"effective_coordination_number": 3.95, "oxygen_bond_angstrom": 1.761, "share_of_its_oxygens_on_Si": 0.75, "share_of_its_oxygens_on_Hf": 0.19}, "La": {"effective_coordination_number": 5.22, "oxygen_bond_angstrom": 2.396, "share_of_its_oxygens_on_Si": 0.86, "share_of_its_oxygens_on_Hf": 0.19}}, "Si_O_Si_bridges": 35, "oxygens_on_one_Si": 26, "O_O_bonds": 0}, "structure_from_the_learned_potentials": {"cell_angstrom": [10.5, 10.5, 29.0], "elements": "Si O Si Si Si O O Si O O Si O O O O O Si O Si O O O O Si O Si Si O O O O Si O O O Si Si Si O O O Si Si Si Si O Si O O O O O O Si O O Si O O O O O O O O O Si O O Si O O Hf Hf O O O O Hf O Hf O O O O O O O Hf O O O O Hf Hf O O O Hf Hf O O Hf Hf O O O Hf O O O O O O O Hf Hf O Hf O O O O O O O O Hf O Hf O Hf Hf O O Hf O Hf O Hf O Hf Hf O O O O Al O La O Al O Al La O La O O La O O Al O", "tags": "00010100000110000111010101100011010000111011011010101100001101001110101121222121112211121121222212212221221122112221221111221112121121122122111111111111111111111111", "positions_angstrom": [[4.517, 4.554, 6.217], [3.075, 4.313, 6.91], [4.161, 9.939, 6.234], [1.562, 7.636, 16.175], [8.043, 7.101, 6.299], [4.17, 0.681, 10.281], [4.951, 3.144, 5.56], [3.866, 0.668, 8.714], [1.1, 3.578, 8.577], [8.564, 9.489, 8.665], [5.426, 1.963, 6.577], [7.651, 0.108, 11.172], [1.389, 2.238, 11.797], [9.339, 2.092, 8.305], [1.422, 2.11, 6.469], [8.844, 5.83, 5.703], [1.598, 0.598, 7.05], [2.623, 9.246, 11.397], [0.565, 10.176, 15.041], [4.842, 4.961, 14.279], [9.036, 8.365, 6.361], [3.997, 3.259, 11.808], [6.899, 2.22, 7.143], [5.863, 7.914, 16.075], [2.257, 0.732, 8.528], [4.766, 6.383, 13.534], [8.376, 9.422, 10.343], [7.51, 6.721, 7.797], [4.508, 1.939, 7.931], [8.569, 0.456, 6.408], [9.979, 3.821, 12.977], [8.519, 4.678, 13.038], [5.689, 4.797, 7.323], [2.479, 3.195, 14.013], [2.621, 10.382, 6.014], [6.006, 6.187, 8.096], [9.541, 4.578, 6.418], [8.461, 1.982, 6.924], [5.95, 6.634, 12.449], [5.874, 5.909, 9.681], [9.848, 9.173, 11.083], [9.264, 9.726, 7.198], [2.821, 2.468, 12.589], [0.414, 3.534, 11.688], [1.624, 3.633, 7.024], [9.838, 3.372, 10.492], [10.36, 8.687, 12.548], [5.227, 0.574, 5.762], [3.813, 3.917, 16.5], [0.638, 4.596, 6.159], [8.915, 5.646, 14.296], [5.017, 7.252, 7.375], [8.274, 5.479, 11.649], [3.745, 10.317, 11.65], [9.304, 4.631, 8.052], [4.519, 5.859, 5.226], [5.155, 7.275, 5.748], [0.322, 10.137, 7.243], [2.513, 6.656, 15.382], [2.738, 6.734, 10.068], [6.736, 7.377, 5.365], [5.111, 9.744, 12.195], [4.384, 8.617, 5.327], [4.37, 9.854, 7.873], [3.368, 6.526, 12.742], [1.444, 4.752, 11.575], [5.181, 4.019, 15.537], [8.979, 3.137, 5.902], [7.508, 8.073, 10.697], [10.008, 3.449, 8.937], [0.52, 9.879, 13.45], [3.612, 0.943, 16.527], [3.671, 2.938, 22.254], [1.802, 6.919, 19.539], [8.914, 1.527, 21.769], [3.673, 1.566, 23.728], [1.924, 4.056, 21.952], [2.234, 10.171, 18.918], [0.172, 2.942, 22.25], [8.928, 3.375, 18.21], [5.701, 1.14, 19.698], [7.45, 0.347, 19.862], [5.42, 1.528, 21.768], [3.669, 6.826, 23.699], [0.181, 2.78, 20.099], [5.291, 9.454, 16.191], [0.051, 7.151, 15.823], [1.926, 9.313, 21.94], [5.576, 6.945, 19.468], [7.652, 0.774, 17.175], [7.172, 4.386, 23.773], [10.419, 5.943, 18.78], [3.668, 4.384, 23.774], [0.175, 8.196, 22.22], [5.42, 5.534, 23.338], [8.92, 4.053, 21.958], [9.701, 9.848, 15.794], [3.677, 9.622, 23.758], [8.924, 0.272, 23.346], [1.665, 1.327, 19.634], [5.419, 4.054, 21.962], [0.174, 4.386, 23.767], [7.174, 8.193, 22.225], [2.262, 2.481, 15.914], [0.171, 6.826, 23.692], [5.417, 6.781, 21.746], [5.163, 4.95, 19.189], [8.925, 7.327, 19.437], [5.429, 9.311, 21.943], [1.924, 6.786, 21.742], [5.379, 2.514, 14.988], [3.603, 2.327, 20.052], [7.169, 1.568, 23.73], [0.176, 9.624, 23.758], [0.174, 1.567, 23.719], [5.982, 0.89, 16.123], [3.676, 8.194, 22.222], [7.169, 6.826, 23.701], [7.006, 4.106, 18.32], [3.692, 7.635, 19.997], [6.409, 4.506, 16.456], [6.732, 0.439, 14.35], [8.916, 6.782, 21.743], [7.178, 9.623, 23.764], [7.109, 2.917, 20.1], [2.131, 7.784, 17.709], [0.251, 8.06, 20.16], [1.923, 5.534, 23.331], [7.09, 8.045, 20.16], [7.169, 2.94, 22.255], [2.257, 4.978, 19.023], [8.826, 1.739, 19.624], [8.921, 5.534, 23.333], [1.782, 9.239, 15.751], [8.862, 8.616, 18.065], [5.427, 0.272, 23.347], [1.927, 1.53, 21.767], [0.368, 4.101, 18.204], [8.924, 9.311, 21.941], [1.927, 0.272, 23.344], [5.364, 7.313, 17.484], [3.778, 3.7, 18.546], [3.471, 9.688, 17.478], [7.418, 7.803, 15.63], [7.514, 5.908, 18.903], [3.409, 0.965, 12.792], [0.883, 7.437, 12.435], [9.077, 10.202, 17.393], [0.972, 1.189, 15.311], [6.198, 1.854, 12.582], [5.535, 2.442, 18.085], [2.432, 7.53, 11.567], [5.098, 7.502, 14.677], [8.981, 7.258, 15.028], [3.336, 4.778, 10.111], [7.383, 3.575, 13.225], [1.204, 5.438, 14.059], [9.124, 8.173, 13.488], [0.893, 4.028, 16.288], [6.89, 8.94, 13.139], [10.149, 0.654, 18.589], [1.939, 2.558, 18.06], [6.977, 6.442, 11.017], [4.884, 10.149, 18.757]]}, "structure_after_r2SCAN": {"cell_angstrom": [10.5, 10.5, 29.0], "elements": "Si O Si Si Si O O Si O O Si O O O O O Si O Si O O O O Si O Si Si O O O O Si O O O Si Si Si O O O Si Si Si Si O Si O O O O O O Si O O Si O O O O O O O O O Si O O Si O O Hf Hf O O O O Hf O Hf O O O O O O O Hf O O O O Hf Hf O O O Hf Hf O O Hf Hf O O O Hf O O O O O O O Hf Hf O Hf O O O O O O O O Hf O Hf O Hf Hf O O Hf O Hf O Hf O Hf Hf O O O O Al O La O Al O Al La O La O O La O O Al O", "tags": "00010100000110000111010101100011010000111011011010101100001101001110101121222121112211121121222212212221221122112221221111221112121121122122111111111111111111111111", "positions_angstrom": [[4.517, 4.554, 6.217], [3.075, 4.313, 6.91], [4.161, 9.939, 6.234], [1.588, 7.775, 15.996], [8.043, 7.101, 6.299], [4.219, 0.721, 10.264], [4.951, 3.144, 5.56], [3.866, 0.668, 8.714], [1.1, 3.578, 8.577], [8.564, 9.489, 8.665], [5.426, 1.963, 6.577], [7.653, 0.18, 11.111], [1.393, 2.284, 11.713], [9.339, 2.092, 8.305], [1.422, 2.11, 6.469], [8.844, 5.83, 5.703], [1.598, 0.598, 7.05], [2.629, 9.329, 11.294], [0.584, 10.308, 14.873], [4.819, 5.055, 14.092], [9.036, 8.365, 6.361], [4.002, 3.29, 11.648], [6.899, 2.22, 7.143], [5.859, 8.027, 15.917], [2.257, 0.732, 8.528], [4.77, 6.493, 13.388], [8.378, 9.476, 10.313], [7.51, 6.721, 7.797], [4.508, 1.939, 7.931], [8.569, 0.456, 6.408], [9.99, 3.854, 12.94], [8.544, 4.738, 12.974], [5.689, 4.797, 7.323], [2.519, 3.317, 13.865], [2.621, 10.382, 6.014], [6.006, 6.187, 8.096], [9.541, 4.578, 6.418], [8.461, 1.982, 6.924], [6.01, 6.722, 12.382], [5.885, 5.929, 9.679], [9.859, 9.237, 11.001], [9.264, 9.726, 7.198], [2.835, 2.537, 12.472], [0.407, 3.568, 11.639], [1.624, 3.633, 7.024], [9.794, 3.371, 10.483], [10.38, 8.747, 12.452], [5.227, 0.574, 5.762], [3.823, 4.054, 16.321], [0.638, 4.596, 6.159], [8.939, 5.703, 14.23], [5.017, 7.252, 7.375], [8.338, 5.546, 11.581], [3.749, 10.376, 11.628], [9.304, 4.631, 8.052], [4.519, 5.859, 5.226], [5.155, 7.275, 5.748], [0.322, 10.137, 7.243], [2.543, 6.807, 15.196], [2.677, 6.838, 9.907], [6.736, 7.377, 5.365], [5.098, 9.799, 12.194], [4.384, 8.617, 5.327], [4.37, 9.854, 7.873], [3.409, 6.614, 12.534], [1.404, 4.808, 11.479], [5.179, 4.131, 15.35], [8.979, 3.137, 5.902], [7.51, 8.139, 10.672], [10.008, 3.449, 8.937], [0.541, 9.969, 13.296], [3.632, 1.037, 16.351], [3.676, 3.08, 22.039], [1.804, 7.041, 19.341], [8.919, 1.669, 21.554], [3.678, 1.708, 23.514], [1.929, 4.198, 21.737], [2.281, 10.33, 18.705], [0.177, 3.083, 22.035], [8.942, 3.529, 17.998], [5.708, 1.293, 19.496], [7.453, 0.509, 19.695], [5.425, 1.669, 21.553], [3.674, 6.968, 23.484], [0.185, 2.93, 19.888], [5.367, 9.591, 15.996], [0.077, 7.268, 15.691], [1.931, 9.455, 21.725], [5.579, 7.072, 19.288], [7.698, 0.941, 17.031], [7.177, 4.528, 23.558], [10.429, 6.081, 18.57], [3.673, 4.526, 23.56], [0.18, 8.338, 22.006], [5.425, 5.676, 23.123], [8.925, 4.195, 21.743], [9.72, 10.0, 15.628], [3.682, 9.764, 23.544], [8.929, 0.413, 23.131], [1.669, 1.462, 19.427], [5.424, 4.196, 21.747], [0.179, 4.528, 23.552], [7.179, 8.334, 22.01], [2.298, 2.57, 15.747], [0.176, 6.968, 23.477], [5.422, 6.923, 21.531], [5.18, 5.083, 18.987], [8.933, 7.464, 19.225], [5.434, 9.452, 21.728], [1.929, 6.928, 21.527], [5.359, 2.616, 14.826], [3.621, 2.466, 19.852], [7.174, 1.71, 23.515], [0.181, 9.766, 23.544], [0.178, 1.709, 23.504], [6.022, 1.031, 15.976], [3.681, 8.335, 22.007], [7.174, 6.968, 23.486], [7.026, 4.252, 18.098], [3.694, 7.792, 19.795], [6.416, 4.646, 16.24], [6.811, 0.588, 14.22], [8.921, 6.924, 21.528], [7.183, 9.765, 23.549], [7.118, 3.072, 19.881], [2.155, 7.912, 17.526], [0.258, 8.198, 19.947], [1.928, 5.676, 23.116], [7.097, 8.178, 19.952], [7.174, 3.082, 22.04], [2.26, 5.103, 18.839], [8.828, 1.886, 19.399], [8.926, 5.676, 23.118], [1.797, 9.375, 15.58], [8.86, 8.749, 17.856], [5.432, 0.414, 23.132], [1.932, 1.672, 21.552], [0.385, 4.239, 18.002], [8.929, 9.453, 21.726], [1.932, 0.414, 23.129], [5.285, 7.476, 17.316], [3.788, 3.847, 18.354], [3.52, 9.779, 17.304], [7.416, 7.86, 15.501], [7.51, 6.065, 18.659], [3.399, 1.038, 12.742], [0.903, 7.505, 12.324], [9.097, 10.34, 17.218], [0.995, 1.325, 15.098], [6.223, 1.93, 12.445], [5.55, 2.574, 17.866], [2.422, 7.621, 11.42], [5.075, 7.61, 14.538], [8.994, 7.321, 14.926], [3.304, 4.889, 10.033], [7.376, 3.671, 13.131], [1.21, 5.524, 13.951], [9.157, 8.231, 13.399], [0.926, 4.146, 16.1], [6.921, 9.03, 13.085], [10.174, 0.773, 18.414], [1.961, 2.679, 17.864], [7.023, 6.498, 10.972], [4.942, 10.284, 18.551]]}, "run_times": ["melt and quench of 2 cells with the learned potential PET-MAD, 64 runs (164 atoms): 2,289 to 4,539 s each on 4 vCPUs (AMD EPYC, Intel Xeon).", "r²SCAN relaxation, 128 runs (164 atoms): 127 to 995 s each on 16 vCPUs (AMD EPYC, Intel Xeon).", "HSE06 single point, 4 runs (164 atoms): 463 to 758 s each on 16 vCPUs (AMD EPYC)."]}